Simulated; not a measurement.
{"formula": "YTiO3", "space_group": "Pnma", "property": "the elastic constants, and the bulk, shear and Young's moduli", "method": {"name": "small strains, starting from the crystal as relaxed in PBE", "program": "our DFT code", "run_in": "PBE", "as_run": ["Our DFT code strained the relaxed crystal, in PBE."], "in_general": "The cell is strained slightly along each independent direction, its atoms are relaxed, and the elastic constants are read from the stresses, in the ground state's own method and magnetic order. The moduli are Hill's means for a dense polycrystal at 0 K. They say how a perfect crystal gives at first, and nothing of when it yields or breaks. Our DFT code, VASP or ABINIT gives the forces and stresses, and our own scripts fit the constants to them. Outside our DFT code they also relax the atoms, and they correct VASP's stress for its cutoff.", "caveats": ["The ground state's runs didn't search the filling of the open d or f shell, so a state of lower energy, perhaps with a gap, may have been missed."]}, "notes": ["Our DFT code strained the relaxed crystal, in PBE."], "structure": {"cell": {"a": 5.703, "b": 7.681, "c": 5.331}, "sites": [["Y", "4c", 0.0716, 0.25, 0.4778], ["Ti", "4a", 0, 0, 0], ["O", "4c", 0.4537, 0.25, 0.6217], ["O", "8d", 0.1976, 0.5582, 0.6904]], "relaxed_in": "PBE", "starting_structure": "a measured one from the Crystallography Open Database"}, "values": {"bulk_modulus_in_GPa": 183, "shear_modulus_in_GPa": 78, "Young's_modulus_in_GPa": 205}, "notes_on_the_results": {"notes": ["Elastic constants in GPa (atoms relaxed under strains of about 2%, x along a and y in the plane of a and b): C₁₁ = 311, C₁₂ = 137, C₁₃ = 151, C₂₂ = 269, C₂₃ = 107, C₃₃ = 287, C₄₄ = 66.0, C₅₅ = 78.6, C₆₆ = 92.4.", "A polycrystal, by Hill's mean: bulk modulus 183 GPa, shear modulus 78.1 GPa, Young's modulus 205 GPa, Poisson's ratio 0.31."]}, "run_times": {"this_calculation": ["Our DFT code, PBE relaxation in a fixed cell for the elastic constants, 7 runs (20 atoms, 1,404 k-points, spin-polarised): from 3.2 min (3 steps) to 8.2 min (5 steps) on 16 vCPUs, summing to 37 min."]}}